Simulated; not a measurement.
{"conductor": "Mo (bcc)", "space_group": "Im-3m (229)", "shape": "a free-standing (100) film", "atoms_in_the_bare_cut's_repeat": "Mo7", "cover_on_the_upper_face": "N", "nominal_thickness_nm_at_r²SCAN's_lattice": 1.1, "series": ["The (100) films of Mo (bcc), with N on the upper face", "Covers on the 1.10 nm (100) film of Mo (bcc)"], "about": "The ballistic conductance counts the channels that are open along the current, with the atoms at rest. It's the most that this perfect periodic structure could pass, with ideal contacts, and isn't a resistivity: a real line conducts far less once it's longer than a mean free path, and roughness can scatter its surface's states most.", "method": "Plane-wave PAW DFT in VASP, in r²SCAN, PBEsol and RPBE, at 450 eV, with the datasets N and Mo_pv, about 13 Å of vacuum and no dipole correction. The structure is r²SCAN's, and in PBEsol and RPBE it's scaled evenly to that method's own bulk volume, without being relaxed again. The self-consistent run, which gives the work function, has a Gaussian smearing of 0.06 eV, and k-points that span 60 Å or more. In its fixed potential we took the bands and their slopes at 992 k-points in r²SCAN, on a mesh that is 3 times as fine near the Fermi level. Our own script then continued each level linearly across its cell of that mesh, found the chemical potential at 300 K, and averaged the number of open channels over the electrons' energies. The bulk's values are calculated likewise, along the same direction. The nominal thickness is that of a layer that holds the conductor's atoms at the bulk's mean volume for an atom. The adsorption energy is over the bare film and half of a molecule of N2, at 0 K and with no zero-point energy, so a negative one binds. 1 fΩ m² is 10⁻¹⁵ Ω m², and one quantum is 77.5 µS.", "structure_found_by": "It's a flat cut through the crystal. It keeps r²SCAN's bulk lattice along its plane, in the shortest repeat. PBEsol relaxed all its atoms, both as cut and from a shaken start with no symmetry. The shaken one ended no lower, to within 4 meV, so r²SCAN then relaxed the other. Longer repeats and other packings weren't searched, so it needn't be the lowest form, and a real film might reconstruct or break up. One N atom in each repeat was then set on the upper face at 6 places in turn, and the whole film was shaken and relaxed in PBEsol. Those ended up to 0.96 eV apart, and r²SCAN relaxed the lowest, in any symmetry that it nearly had and that cost it no energy. Other coverages, other orders and starts beneath the face weren't tried. The cover has one atom in each repeat of the bare film, or 10.1 per nm². It's perfectly ordered, so it changes the bands but scatters nothing. Its atoms lie 3.2 Å apart, in rows that are 3.2 Å apart and run at 0° to [001] and 45° to [011]. r²SCAN's relaxation has 0.1 eV of smearing, and k-points that span 40 Å or more. With those it also tried a start with parallel moments and one with mixed signs. The cell is 0.022 eV lower with moments, so it was relaxed again with them, and the other methods start from those. Each method's final run also started from larger moments, whose state is taken, with no further relaxation, if it's over 3 meV lower. Another magnetic order may be lower still. The bare film, with which it's compared, is magnetic.", "tests": "Our sums gave free electrons' exact conductance within 1% in one, two and three dimensions, but they can miscount at a node or a small gap, usually upwards, unless the mesh there is very fine. Several metals' bulk conductances are within about 1% of those that a second code, our DFT code, gave by another method, and CoSi's and CuAl2's within 3%. A finer mesh moved most tested bulks' by at most about 1%. In seven films, of Cu, Ru, Mo, NiAl, MoP, CoSi and NbAs, a cutoff of 600 eV, 5 Å more vacuum, denser k-points or a finer mesh for the bands moved r²SCAN's conductance by at most 1.1%, its excess energy by 0.4% and its work function by 0.03 eV (0.7%). ", "lab_check": "The conductance hasn't been checked against measurements. The work functions missed our check, on 24 clean faces of ten elements, in films of 1.5 nm or more, against Derry, Kern and Worth's recommended values (as arXiv:1902.07811 quotes them). On average r²SCAN's were 0.28 eV (5.9%) off, PBEsol's 0.20 eV (4.2%) and RPBE's 0.41 eV (8.7%), mostly too low, where our mark was 5%. Their changes between faces were 38 to 43% off, against a mark of 35%, though about 89% had the right sign.", "doubts": ["Some of these results are doubtful; see the notes after them."], "results": {"r²SCAN": {"ballistic_conductance_along": {"[001]": {"in_quanta_of_2e2_over_h_per_nm_of_width": 11.4, "per_area_of_the_cross_section_per_fOhm_m2": 0.799, "the_bulk's_per_fOhm_m2": 1.23, "over_the_bulk's": 0.649, "over_the_bare_film's": 0.894, "quanta_with_the_chemical_potential_shifted_by_eV": {"-0.2": 11.1, "-0.1": 11.1, "+0.1": 12.4, "+0.2": 11.4}, "percent_in_the_up_spin": 58, "conductivity_over_the_bulk's_if_all_states_had_one_lifetime": 0.32}, "[011]": {"in_quanta_of_2e2_over_h_per_nm_of_width": 11.4, "per_area_of_the_cross_section_per_fOhm_m2": 0.803, "the_bulk's_per_fOhm_m2": 1.15, "over_the_bulk's": 0.698, "over_the_bare_film's": 0.862, "quanta_with_the_chemical_potential_shifted_by_eV": {"-0.2": 11.3, "-0.1": 11.3, "+0.1": 11.9, "+0.2": 11.0}, "percent_in_the_up_spin": 57, "conductivity_over_the_bulk's_if_all_states_had_one_lifetime": 0.32}}, "density_of_states_at_the_chemical_potential_per_eV_and_atom_of_the_conductor": 0.859, "the_bulk's_density_of_states": 0.543, "mean_of_the_two_faces'_work_functions_eV": 3.69, "adsorption_energy_eV_per_atom": -2.07, "moments_in_the_atoms'_spheres_muB": {"least": -0.06, "most": 0.49, "sum": 0.55}, "another_state_of_the_spins": {"from": "larger starting moments", "moments_muB": {"least": -0.15, "most": 0.51, "sum": 0.81}}}, "PBEsol": {"lengths_scaled_by": 0.992, "ballistic_conductance_along": {"[001]": {"in_quanta_of_2e2_over_h_per_nm_of_width": 12.0, "per_area_of_the_cross_section_per_fOhm_m2": 0.847, "the_bulk's_per_fOhm_m2": 1.31, "over_the_bulk's": 0.646, "over_the_bare_film's": 0.77, "quanta_with_the_chemical_potential_shifted_by_eV": {"-0.2": 11.2, "-0.1": 10.9, "+0.1": 12.7, "+0.2": 13.0}, "percent_in_the_up_spin": 52, "conductivity_over_the_bulk's_if_all_states_had_one_lifetime": 0.318}, "[011]": {"in_quanta_of_2e2_over_h_per_nm_of_width": 12.2, "per_area_of_the_cross_section_per_fOhm_m2": 0.861, "the_bulk's_per_fOhm_m2": 1.23, "over_the_bulk's": 0.698, "over_the_bare_film's": 0.762, "quanta_with_the_chemical_potential_shifted_by_eV": {"-0.2": 11.3, "-0.1": 11.4, "+0.1": 12.5, "+0.2": 12.6}, "percent_in_the_up_spin": 53, "conductivity_over_the_bulk's_if_all_states_had_one_lifetime": 0.318}}, "density_of_states_at_the_chemical_potential_per_eV_and_atom_of_the_conductor": 0.91, "the_bulk's_density_of_states": 0.584, "mean_of_the_two_faces'_work_functions_eV": 3.83, "adsorption_energy_eV_per_atom": -2.23, "moments_in_the_atoms'_spheres_muB": {"least": -0.01, "most": 0.23, "sum": 0.25}}, "RPBE": {"lengths_scaled_by": 1.0062, "ballistic_conductance_along": {"[001]": {"in_quanta_of_2e2_over_h_per_nm_of_width": 11.4, "per_area_of_the_cross_section_per_fOhm_m2": 0.797, "the_bulk's_per_fOhm_m2": 1.25, "over_the_bulk's": 0.64, "over_the_bare_film's": 0.772, "quanta_with_the_chemical_potential_shifted_by_eV": {"-0.2": 11.1, "-0.1": 10.6, "+0.1": 12.2, "+0.2": 12.0}, "percent_in_the_up_spin": 53, "conductivity_over_the_bulk's_if_all_states_had_one_lifetime": 0.317}, "[011]": {"in_quanta_of_2e2_over_h_per_nm_of_width": 11.5, "per_area_of_the_cross_section_per_fOhm_m2": 0.805, "the_bulk's_per_fOhm_m2": 1.17, "over_the_bulk's": 0.689, "over_the_bare_film's": 0.76, "quanta_with_the_chemical_potential_shifted_by_eV": {"-0.2": 11.3, "-0.1": 11.1, "+0.1": 12.0, "+0.2": 11.6}, "percent_in_the_up_spin": 54, "conductivity_over_the_bulk's_if_all_states_had_one_lifetime": 0.317}}, "density_of_states_at_the_chemical_potential_per_eV_and_atom_of_the_conductor": 0.915, "the_bulk's_density_of_states": 0.602, "mean_of_the_two_faces'_work_functions_eV": 3.56, "adsorption_energy_eV_per_atom": -1.51, "moments_in_the_atoms'_spheres_muB": {"least": -0.02, "most": 0.33, "sum": 0.34}}}, "agreement_on_the_conductance_per_area": {"[001]": {"range_across_methods_as_percent_of_their_mean": 6, "it_is": "below the bulk's in every method"}, "[011]": {"range_across_methods_as_percent_of_their_mean": 7, "it_is": "below the bulk's in every method"}}, "inside_the_film": {"about": "In r²SCAN. The shares of the conductance along [001] weigh each state by its projections on the atoms' spheres, which favour d orbitals.", "layers": 7, "spacings_of_the_top_layers_in_the_bulk_and_here_A": [[1.577, 1.788], [1.577, 1.528], [1.577, 1.603]], "the_cover": {"atoms_per_nm2": 10.1, "height_over_the_conductor's_highest_atom_A": 0.25, "bonds_within_1.25_times_its_shortest_A": {"Mo": [2.03, 2.24, 2.24, 2.24, 2.24]}, "percent_of_the_conductance": 2.0}, "percent_of_the_conductance_by_layer_from_the_top": [["Mo", 24.0], ["Mo", 7.8], ["Mo", 11.2], ["Mo", 6.9], ["Mo", 12.9], ["Mo", 6.5], ["Mo", 28.7]]}, "structure_in_r²SCAN": {"repeat_A": [[3.1541, 0.0, 0.0], [0.0, 3.1541, 0.0]], "currents'_directions": {"[001]": [1.0, 0.0, 0.0], "[011]": [0.707, -0.707, 0.0]}, "atoms_A": [["Mo", -0.051, -0.019, 7.696], ["Mo", 1.526, 1.558, 9.078], ["Mo", -0.051, -0.019, 10.714], ["Mo", 1.526, 1.558, 12.26], ["Mo", -0.051, -0.019, 13.863], ["Mo", 1.526, 1.558, 15.391], ["Mo", -0.051, -0.019, 17.178], ["N", 1.526, 1.558, 17.424]], "their_moments_muB": [0.33, -0.12, 0.11, -0.08, 0.08, -0.08, 0.48, -0.02]}, "notes_on_the_results": {"doubts": ["It has moments in r²SCAN, unlike the bulk in these runs. r²SCAN tends to overestimate a metal's moments, so they may be too large or spurious.", "In r²SCAN two starts ended in different states of the spins. ", "Of the bare film. The methods differ by over half on the largest moment, which is part of their spread."]}, "run_times": ["r²SCAN relaxation of a bulk crystal, in VASP, 2 runs (1 atoms): 13 to 24 s each on 16 vCPUs (AMD EPYC).", "r²SCAN bands of a bulk crystal, in VASP (1 atoms): 185 s on 16 vCPUs (AMD EPYC).", "PBEsol relaxation of a bulk crystal, in VASP, 2 runs (1 atoms): 6 to 12 s each on 16 vCPUs (AMD EPYC).", "PBEsol bands of a bulk crystal, in VASP (1 atoms): 104 s on 16 vCPUs (AMD EPYC).", "RPBE relaxation of a bulk crystal, in VASP, 2 runs (1 atoms): 9 to 10 s each on 16 vCPUs (AMD EPYC).", "RPBE bands of a bulk crystal, in VASP (1 atoms): 79 s on 16 vCPUs (AMD EPYC).", "PBEsol relaxation of a film, in VASP, 9 runs (7 to 8 atoms): 37 to 946 s each on 16 vCPUs (AMD EPYC, Intel Xeon).", "r²SCAN relaxation of a film, in VASP, 4 runs (7 to 8 atoms): 299 to 617 s each on 16 vCPUs (AMD EPYC, Intel Xeon).", "r²SCAN single point of a film, in VASP, 7 runs (7 to 8 atoms): 236 to 1,074 s each on 16 vCPUs (AMD EPYC, Intel Xeon).", "r²SCAN bands of a film, in VASP, 2 runs (7 to 8 atoms): 5,884 to 6,568 s each on 16 vCPUs (AMD EPYC, Intel Xeon).", "r²SCAN single point of a bulk crystal, in VASP (1 atoms): 25 s on 16 vCPUs (Intel Xeon).", "PBEsol bands of a film, in VASP, 2 runs (7 to 8 atoms): 1,928 to 3,608 s each on 16 vCPUs (AMD EPYC).", "PBEsol single point of a film, in VASP, 3 runs (7 to 8 atoms): 162 to 201 s each on 16 vCPUs (AMD EPYC, Intel Xeon).", "PBEsol single point of a bulk crystal, in VASP (1 atoms): 27 s on 16 vCPUs (Intel Xeon).", "RPBE bands of a film, in VASP, 2 runs (7 to 8 atoms): 2,776 to 2,826 s each on 16 vCPUs (AMD EPYC, Intel Xeon).", "RPBE single point of a film, in VASP, 3 runs (7 to 8 atoms): 262 to 444 s each on 16 vCPUs (AMD EPYC, Intel Xeon).", "RPBE single point of a bulk crystal, in VASP (1 atoms): 15 s on 16 vCPUs (AMD EPYC).", "PBEsol relaxation of a film, in VASP, which ended unfinished (8 atoms): 1,898 s on 16 vCPUs (AMD EPYC).", "r²SCAN relaxation of a molecule, in VASP, 2 runs (2 atoms): 21 to 35 s each on 16 vCPUs (AMD EPYC).", "r²SCAN single point of a molecule, in VASP (2 atoms): 20 s on 16 vCPUs (AMD EPYC).", "PBEsol relaxation of a molecule, in VASP, 2 runs (2 atoms): 8 to 25 s each on 16 vCPUs (AMD EPYC, Intel Xeon).", "PBEsol single point of a molecule, in VASP (2 atoms): 11 s on 16 vCPUs (AMD EPYC).", "RPBE relaxation of a molecule, in VASP, 2 runs (2 atoms): 7 to 18 s each on 16 vCPUs (AMD EPYC, Intel Xeon).", "RPBE single point of a molecule, in VASP (2 atoms): 19 s on 16 vCPUs (AMD EPYC)."]}